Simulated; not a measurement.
{"step": "cyclo[CCCHCHCH]* → CHCHCHCC*", "face": "HfN(100)", "about": "Part of a network of reactions for the thermal atomic layer deposition of HfN on itself. The slab was cut from the crystal at rev-vdW-DF2's lattice (a = 4.529 Å), and is 6.9 Å thick, with its lowest 50% of atoms held and Hf and N outermost. In rev-vdW-DF2 it had the lowest surface energy of 6 endings with the film's own formula, of 6 low-index faces that aren't polar, each in its smallest cell. In rev-vdW-DF2's tests of this slab with Cl, CO and an adatom, a finer k-mesh than the energies' moved an energy of adsorption by up to 0.02 eV (1.1%), a wider cell (where the site was the same) by 0.01 eV (0.6%), and more held layers by 0.07 eV (3.0%), where the percentages are of those energies' mean size. Its low work function can bring the program's warning of density in the vacuum, but 7.5 Å more vacuum moved the energies of NH₃, NH₂ and Br by at most 0.001 eV (0.1% of their binding). Vibrations are taken on a rigid slab, so by the reduced mass the stretch of a bond to one of its N, other than H's, can be a quarter or more too low.", "method": "Plane-wave PAW DFT in our DFT code. rev-vdW-DF2 made the structures and vibrations, from starts that learned potentials proposed, and r²SCAN+rVV10, optB88-vdW and RPBE are single points on those structures. optB88-vdW is close kin to rev-vdW-DF2, so their agreement shows little, and RPBE has no dispersion, so it binds large fragments too weakly. A star marks what is adsorbed. Each fragment is alone in its cell on a clean face, where a film that grows is crowded and rough. Energies are electronic, with no zero-point energy unless they say so. The slab is Hf40N40, with its lowest 40 atoms held, in a cell of 1.03 nm² by 25 Å, with a dipole correction. Its k-mesh is 2×2 shifted for structures and 3×3 for energies, which are extrapolated from a Gaussian smearing of 0.2 eV. Each energy had a search for lower electronic states. rev-vdW-DF2's also tested for a magnet, and the other methods have spin only where it found one. Wavenumbers are with the slab held still, so by the reduced mass the stretch of a bond to one of its atoms is too low, by up to about half where that atom is much the lighter. Reactants and products are each at their lowest found, and apart, from runs that aren't among those timed here. Atoms count as bonded within 1.22 times the sum of their covalent radii plus 0.1 Å, and hollows of different stacking aren't told apart.", "search": "The learned potential PET-MAD began 18 scans and 40 guesses with the bonds half made, and refined the lowest, which it also tried at 24 other places. Another learned potential climbed from 32 copies of the lowest tops. DFT tried 2 of the lowest paths, and a lower one may exist. Moves between sites and conformers are taken to be faster than the step. One calculator jumped between all these structures, which is the likely cause of any warning on its trajectory's energy.", "known_errors": ["Against 15 barriers of small molecules on Ru, Rh, Ir and NiAl, derived from measurements (three are those of functionals that match molecular beams, one of them RPBE), the mean absolute error was 0.41 eV (46% of the mean size) in rev-vdW-DF2, 0.50 (55%) in r²SCAN+rVV10, 0.35 (39%) in optB88-vdW and 0.16 (18%) in RPBE. On average rev-vdW-DF2 put the 7 from the gas 0.56 eV (77%) too low, the 5 splittings on the surface 0.29 eV (31%) too low and the 3 recombinations 0.28 eV (22%) too high. In rev-vdW-DF2, 29 differences between them of over 0.2 eV (0.87 on average) were 58% off, and 86% had the right sign. So rev-vdW-DF2 missed our pass mark (0.2 eV and 25%, with differences under 50% off and 85% right in sign). RPBE met it. Trends between faces are barely tested. No measured case had a halogen, a precursor or a large ligand, or was on Mo or a silicide.", "A random 162 steps were searched again on PET-MAD alone, about three times as hard and from another seed. In rev-vdW-DF2 its top was over 0.1 eV lower (about 14% of a typical barrier) in 24, and that much higher in 11. Only 10 of the lower ones were converged saddles that lead to the products, and those were at most 0.5 eV lower.", "As a test of the program alone, VASP made r²SCAN+rVV10 single points on the same structures for 1099 steps of smaller fragments without spin. Its barriers differed from our DFT code's by a mean 0.004 eV (0.6% of their mean size), and by at most 0.03."], "outcome": "The top is a saddle that was converged on DFT's forces, with a negative curvature along its mode. DFT relaxations from its two sides gave the structures before and after it. Those could stop at 0.05 eV/Å, so either may be a shelf and no true minimum.", "top_above_the_reactants_eV": {"rev-vdW-DF2": 1.23, "r²SCAN+rVV10": 1.28, "optB88-vdW": 1.13, "RPBE": 1.34, "range": "0.21 eV, 17% of their mean size (0.15 eV without RPBE)"}, "reaction_energy_eV": {"rev-vdW-DF2": 0.53, "r²SCAN+rVV10": 0.53, "optB88-vdW": 0.4, "RPBE": 0.43, "range": "0.13 eV, 28% of their mean size (0.13 eV without RPBE)", "signs": "agree"}, "rates": {"about": "By transition-state theory, at kT/h over the highest in free energy of the top and the two sides, with no tunnelling, diffusion or count of equivalent paths. Where two fragments meet, a constant is per site, and is to be multiplied by both coverages. The adsorbate's atoms vibrate harmonically on a rigid slab, with imaginary modes and those under 50 cm⁻¹ raised to that, which understates the entropy of what is loosely bound.", "°C": [200, 300, 400], "forward": {"rev-vdW-DF2_zero_point_change_to_the_top_eV": -0.12, "rev-vdW-DF2_prefactor_over_the_top_at_300_°C_per_s": "1.5e+13", "log10_rate_constant_per_s": {"rev-vdW-DF2": [1.2, 3.4, 4.9], "r²SCAN+rVV10": [0.7, 2.9, 4.5], "optB88-vdW": [2.3, 4.3, 5.7], "RPBE": [0.1, 2.4, 4.1], "range": [2.2, 1.9, 1.6], "range_without_RPBE": [1.6, 1.4, 1.2]}}, "backward": {"rev-vdW-DF2_zero_point_change_to_the_top_eV": -0.04, "rev-vdW-DF2_prefactor_over_the_top_at_300_°C_per_s": "2.0e+12", "log10_rate_constant_per_s": {"rev-vdW-DF2": [5.3, 6.5, 7.4], "r²SCAN+rVV10": [4.7, 6.1, 7.0], "optB88-vdW": [5.0, 6.3, 7.2], "RPBE": [3.0, 4.6, 5.8], "range": [2.3, 1.9, 1.6], "range_without_RPBE": [0.6, 0.4, 0.4]}}}, "in_rev-vdW-DF2": {"apart": {"cyclo[CCCHCHCH]*": "C to 2 Hf (×2); C to 1 Hf (×3)", "CHCHCHCC*": "C to 2 Hf; C to 1 Hf (×3)"}, "along_the_path": {"before": {"eV_against_the_top_on_the_structures_mesh": -1.2, "parting_C2–C3_Å": 1.46, "bonded": "C to 1 Hf (×4)"}, "top": {"eV_against_the_top_on_the_structures_mesh": 0.0, "parting_C2–C3_Å": 2.54, "bonded": "C to 1 Hf (×3); C to 2 Hf (×2)"}, "after": {"eV_against_the_top_on_the_structures_mesh": -0.03, "parting_C2–C3_Å": 2.95, "bonded": "C to 1 Hf (×3); C to 2 Hf (×2)"}}, "at_the_top": {"bonds_to_the_slab_Å": {"C1–Hf(s)": [2.47], "C2–Hf(s)": [2.24, 2.48], "C3–Hf(s)": [2.4, 2.43], "C5–Hf(s)": [2.79], "C7–Hf(s)": [2.61]}, "own_bonds_Å": {"C1–C2": 1.28, "C3–H4": 1.11, "C3–C5": 1.4, "C5–H6": 1.1, "C1–C7": 1.43, "C5–C7": 1.46, "C7–H8": 1.1}, "bader_charge_e": -1.81, "bader_charges_e": {"C1": -0.4, "C2": -0.54, "C3": -0.55, "H4": -0.03, "C5": -0.11, "H6": 0.01, "C7": -0.21, "H8": 0.01}, "work_function_eV": {"clean": 2.87, "with_it": 3.59}, "d_band_centre_of_the_bonded_atoms_when_clean_eV": 1.44, "largest_move_of_a_slab_atom_Å": 0.59, "wavenumbers_cm-1": "82 163 208 225 231 306 394 468 491 521 617 675 737 870 934 1018 1066 1212 1257 1370 1730 2907 2979 3023", "structure_Å": "C1 0.00 0.00 2.25; C2 -0.59 -1.11 2.01; C3 -2.75 0.21 2.04; H4 -3.80 0.24 2.39; C5 -1.97 1.29 2.48; H6 -2.44 2.14 2.99; C7 -0.51 1.33 2.39; H8 0.03 2.11 2.93; Hf(s) 0.83 -0.67 0.02; Hf(s) -2.12 -1.48 0.42; Hf(s) -3.20 1.36 -0.02; Hf(s) -0.19 2.34 0.01"}}, "doubts": ["Some of these results are doubtful; see the notes after them."], "notes_on_the_results": {"doubts": ["On a rigid slab the saddle has no imaginary mode, so its lowest one is left out of the rates."]}, "run_times": ["a search for a fragment's poses with the learned potential PET-MAD (88 atoms): 448 s on 16 vCPUs (AMD EPYC).", "a search for a step's saddles with the learned potential PET-MAD (88 atoms): 603 s on 16 vCPUs (AMD EPYC).", "rev-vdW-DF2 search for a saddle and its ends in our DFT code, with the learned potential PET-MAD choosing the steps (88 atoms): 762 s on 16 vCPUs (AMD EPYC).", "rev-vdW-DF2 relaxation of a slab in our DFT code (80 atoms): 41 s on 16 vCPUs (AMD EPYC).", "rev-vdW-DF2 single point on a slab in our DFT code, with a search for lower electronic states, 3 runs (80 to 88 atoms): 50 to 641 s each on 16 vCPUs (AMD EPYC, Intel Xeon).", "r²SCAN+rVV10 single point on a slab in our DFT code, with a search for lower electronic states, 2 runs (80 to 88 atoms): 185 to 331 s each on 16 vCPUs (AMD EPYC).", "optB88-vdW single point on a slab in our DFT code, with a search for lower electronic states, 2 runs (80 to 88 atoms): 68 to 246 s each on 16 vCPUs (AMD EPYC, Intel Xeon).", "RPBE single point on a slab in our DFT code, with a search for lower electronic states, 2 runs (80 to 88 atoms): 60 to 108 s each on 16 vCPUs (AMD EPYC).", "searches for saddles and their ends with a learned potential, and not DFT (88 atoms): 29 s on one shared H100.", "rev-vdW-DF2 force constants of an adsorbate by finite differences in our DFT code, 2 runs (88 atoms): 539 to 863 s each on 16 vCPUs (AMD EPYC, Intel Xeon)."]}